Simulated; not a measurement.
{"formula": "K2CaZnAs2", "space_group": "Ibam", "property": "spin–orbit splittings at the band edges", "method": {"name": "r²SCAN with spin–orbit coupling", "program": "dft", "known_error": "In our tests on 11 semiconductors with no atom heavier than tellurium, r²SCAN's split-off energies were typically 5% under the measured ones (in Carrier and Wei, arXiv:cond-mat/0403409), while its gaps are usually too narrow, and its spin splittings have had only one test against measurement (Sakano et al., arXiv:1205.3005)."}, "notes": ["The bands, and so the gap, were made self-consistent with spin–orbit coupling, with no atom moved.", "The crystal has an inversion, which with time reversal keeps every level twofold, so no band's spins are split.", "Coordinates of k are in the reciprocal axes of the conventional cell.", "The remaining notes are on the crystal's structure and ground state.", "The gap in r²SCAN+rVV10 is typically 20 to 30% too narrow, by our tests."], "structure": {"cell": {"a": 6.68, "b": 14.918, "c": 6.745}, "sites": [["K", "8j", 0.2234, 0.3203, 0], ["Ca", "4a", 0, 0, 0.25], ["Zn", "4b", 0.5, 0, 0.25], ["As", "8j", 0.2197, 0.5933, 0]], "relaxed_in": "r²SCAN+rVV10", "starting_structure": "a calculated one from the Alexandria database"}, "values": {"r²SCAN_gap_without_the_coupling_eV": 1.41, "r²SCAN_gap_with_the_coupling_eV": 1.39, "valence_top_at": "near k = (0.44, 0.01, 0.01)", "conduction_bottom_at": "Γ", "valence_spin_splitting_meV": 0, "valence_spin_splitting_coefficient_α_eV_Å": 0, "conduction_spin_splitting_meV": 0, "conduction_spin_splitting_coefficient_α_eV_Å": 0}, "ground_state": {"method": "r²SCAN+rVV10", "program": "dft", "energy_above_hull_meV_per_atom": 37, "magnetic_order": "none"}, "notes_on_the_results": {"notes": ["Without the coupling, neither edge is a threefold level that lies clear of the other bands, so no split-off energy is given."]}, "run_times": {"this_property": ["r²SCAN single point, 2 runs (12 atoms): 13 s (32 k-points) and 20 s (120 k-points) on 4 vCPUs (Intel Xeon).", "r²SCAN single point with band energies (12 atoms, 32 k-points, bands at 61 k-points): 7 s on 16 vCPUs (Intel Xeon).", "r²SCAN single point with band energies, 2 runs (12 atoms, 32 k-points): 12 s (bands at 10 k-points) and 16 s (bands at 29 k-points) on 4 vCPUs (Intel Xeon).", "r²SCAN+SOC single point with band energies (12 atoms, 32 k-points, with a search for the band edges over many further k-points): 18 s on 16 vCPUs (Intel Xeon).", "Together these used 11 vCPU-minutes."]}}